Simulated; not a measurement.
{"material": "rutile TiO₂ with 1 Pb for Ti and 1 O vacancy in 12 formula units, in the lowest arrangement found, stress-free", "wanted": "its energy against competing phases", "series": ["rutile TiO₂ with 1 M for Ti and 1 O vacancy in 12 formula units, in the lowest arrangement found, stress-free: M changes", "rutile TiO₂ with n times 1 Pb for Ti and 1 O vacancy, in the lowest arrangement found, stress-free: the share changes"], "method": "Plane-wave PAW DFT in VASP 6.6.1 (a patched build, r10), at 0 K and without spin, in a neutral periodic cell, Ti₁₁PbO₂₃. It has a cutoff of 600 eV, mostly the GW potentials, a correction for Pulay stress, and 8 k-points, moved a quarter of a step off Γ. The learned potential PET-MAD relaxed all 8 distinct arrangements of the added and missing atoms. It then searched for distortions from 178 shaken starts, and PBEsol relaxed its lowest 3 minima and went on from the lowest. The arrangements had two searches, of which the second and longer favoured symmetric ones, and replaced the first only if PBEsol put it 3 meV per formula unit lower. Each functional relaxed the atoms and the lattice itself, and went on downhill wherever a vibration at Γ was unstable, alone or with a strain, whose stiffness was taken from the learned potential. So only distortions with this cell's period were tried. Each other phase has its own search and relaxations, in a cell and on a k-mesh of its own. The α-PbO₂-type cell had no test of its vibrations in DFT. HSE06's energies are for the r²SCAN+rVV10 structures, as PBEsol's on a fine k-mesh plus the hybrid's change from it on a coarse one.", "definitions": "A formula unit is that of the undoped host, TiO₂, with its share of any added or missing atoms. Energies have no zero-point or thermal part, and no surfaces. A cell's framework is the bonds of the cations on Ti's sites, up to 1.3 times each one's mean length. The cell counts as its phase while it keeps most of the ideal framework's bonds, gains few others, and keeps roughly its shape, so it may be tilted, distorted, or rebuilt around a dopant. Coordinations are Hoppe's effective ones.", "known_errors": ["Against measurements, where the first method is judged by marks that were set beforehand.", "The enthalpy from undoped rutile to anatase, brookite and α-PbO₂-type TiO₂, in r²SCAN+rVV10, PBEsol, the LDA and HSE06: 3 changes are off by 169%, 287%, 240% and 305% of their mean size (mark 50%); the sign is right in 0, 0, 0 and 0 of 3 (mark 100%). That misses.", "Every method here puts undoped anatase, brookite and α-PbO₂-type TiO₂ below rutile, though all three are measured to lie above it.", "In four cases, finer k-meshes moved these energies by up to 1.5 meV per formula unit (6% of that difference), and HSE06's by up to 4 meV (1% of that one).", "A doped cell is one arrangement, and not an average over them. So the arrangement, and the cell's shape, can decide the sign of a change, and of a trend with the share.", "The learned potential slightly favours polar forms. Of the first 135 cells that were searched again from another seed, two ended lower, by 1 and 4 meV per formula unit. "], "doubts": ["Some of these results are doubtful; see the notes after them."], "the anatase phase's energy over the rutile one's, in meV per formula unit": {"r²SCAN+rVV10": -49.9, "PBEsol": -98.5, "LDA": -72.7, "HSE06": -129.6, "methods_agree_on_the_sign": "yes"}, "the α-PbO₂-type phase's energy over the rutile one's, in meV per formula unit": {"r²SCAN+rVV10": -56.2, "PBEsol": -44.7, "LDA": -60.3, "HSE06": -29.1, "methods_agree_on_the_sign": "yes"}, "changes": {"from": "rutile TiO₂, stress-free", "the anatase phase's energy over the rutile one's, in meV per formula unit": {"r²SCAN+rVV10": -45.6, "PBEsol": -35.7, "LDA": -38.1, "HSE06": -38.3, "methods_agree_on_the_sign": "yes"}, "the α-PbO₂-type phase's energy over the rutile one's, in meV per formula unit": {"r²SCAN+rVV10": -29.6, "PBEsol": -22.3, "LDA": -31.8, "HSE06": -22.9, "methods_agree_on_the_sign": "yes"}}, "each_phase_in_r²SCAN+rVV10": {"rutile": {"space_group": "Pm", "a_b_c_A": [4.644, 4.644, 2.96], "volume_per_formula_unit_A3": 31.89, "mean_bond_A_and_coordination": {"Ti": [1.935, 5.4], "Pb": [2.294, 4.4]}, "framework's_bonds": {"ideal": 69, "lost": 1, "new": 2}, "largest_shift_from_an_ideal_site_A": 1.04, "HSE06_gap_eV": 3.34}, "anatase": {"space_group": "P1", "a_b_c_A": [3.724, 3.486, 10.826], "volume_per_formula_unit_A3": 35.11, "mean_bond_A_and_coordination": {"Ti": [1.923, 5.4], "Pb": [2.317, 3.8]}, "framework's_bonds": {"ideal": 69, "lost": 3, "new": 2}, "largest_shift_from_an_ideal_site_A": 1.05, "HSE06_gap_eV": 4.05}, "α-PbO₂-type": {"space_group": "P1", "a_b_c_A": [4.552, 5.511, 4.929], "volume_per_formula_unit_A3": 30.9, "mean_bond_A_and_coordination": {"Ti": [1.932, 5.3], "Pb": [2.346, 4.9]}, "framework's_bonds": {"ideal": 69, "lost": 0, "new": 2}, "largest_shift_from_an_ideal_site_A": 0.73, "HSE06_gap_eV": 3.81}}, "notes_on_the_results": {"doubts": ["The rutile cell is partly rebuilt, since its framework has 2 bonds that the ideal phase lacks.", "The anatase cell is partly rebuilt, since its framework has 2 bonds that the ideal phase lacks.", "The α-PbO₂-type cell is partly rebuilt, since its framework has 2 bonds that the ideal phase lacks."]}, "run_times": ["a search with the learned potential PET-MAD, 4 runs (35 atoms): 130 to 434 s each on 16 vCPUs (AMD EPYC, Intel Xeon).", "a search with the learned potential PET-MAD, 3 runs (35 atoms): 281 to 398 s each on 32 vCPUs (AMD EPYC, Intel Xeon).", "PBEsol relaxation in VASP, 17 runs (35 atoms): 210 to 1,110 s each on 32 vCPUs (AMD EPYC, Intel Xeon).", "PBEsol forces on displaced atoms in VASP, 23 runs (35 atoms): 1,246 to 2,591 s each on 32 vCPUs (AMD EPYC, Intel Xeon).", "r²SCAN+rVV10 relaxation in VASP, 4 runs (35 atoms): 903 to 1,285 s each on 32 vCPUs (AMD EPYC, Intel Xeon).", "PBEsol permittivity and Born charges by perturbation theory in VASP, 3 runs (35 atoms): 1,104 to 2,868 s each on 32 vCPUs (AMD EPYC).", "r²SCAN+rVV10 forces on displaced atoms in VASP, 16 runs (35 atoms): 732 to 2,352 s each on 32 vCPUs (AMD EPYC, Intel Xeon).", "r²SCAN+rVV10 relaxation under constant forces in VASP, 6 runs (35 atoms): 427 to 1,745 s each on 32 vCPUs (AMD EPYC, Intel Xeon).", "r²SCAN+rVV10 levels on a fine mesh in VASP (35 atoms): 598 s on 32 vCPUs (Intel Xeon).", "PBEsol relaxation under constant forces in VASP, 2 runs (35 atoms): 629 to 638 s each on 32 vCPUs (AMD EPYC, Intel Xeon).", "PBEsol levels on a fine mesh in VASP, 4 runs (35 atoms): 336 to 478 s each on 32 vCPUs (AMD EPYC, Intel Xeon).", "LDA relaxation in VASP, 3 runs (35 atoms): 532 to 1,020 s each on 32 vCPUs (AMD EPYC).", "LDA forces on displaced atoms in VASP, 11 runs (35 atoms): 361 to 1,283 s each on 32 vCPUs (AMD EPYC, Intel Xeon).", "LDA permittivity and Born charges by perturbation theory in VASP (35 atoms): 1,127 s on 32 vCPUs (AMD EPYC).", "LDA relaxation under constant forces in VASP, 2 runs (35 atoms): 764 to 895 s each on 32 vCPUs (AMD EPYC).", "LDA levels on a fine mesh in VASP (35 atoms): 219 s on 32 vCPUs (Intel Xeon).", "HSE06 single point in VASP, 3 runs (35 atoms): 992 to 1,676 s each on 32 vCPUs (AMD EPYC, Intel Xeon).", "dielectric-dependent hybrid single point in VASP (35 atoms): 1,008 s on 32 vCPUs (Intel Xeon)."]}